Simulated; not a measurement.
{"formula": "Ca3InBi2N", "space_group": "Immm", "property": "orbital make-up of the electronic states", "method": {"name": "r²SCAN+rVV10, with Löwdin's projections of the states", "program": "our DFT code", "known_error": "In our tests on 61 crystals, our DFT code and VASP agreed within 0.05 eV on a centre and 1 point on a share nine times in ten, but another choice of orbitals often changes a share by 10 to 60% of itself, and typically moves a centre by 0.1 eV, or by 0.3 for an early metal's d and 0.7 for a metal's p."}, "notes": ["Our DFT code projects the states on free atoms' orbitals, made orthogonal by Löwdin's method, and our own script averages over energy, so counts and shares are approximate.", "A shell's centre is the mean energy of the middle 80% of its filled states, over all its element's atoms, and its marks are the means around their 10% and 90% points. Its count includes its share of the bonds, so a formally empty shell has one too.", "What a shell has below the lowest energy that is counted, as in the 2s bands of N, O and F, is left out, so its count can be short.", "Energies are from the Fermi level, and states are counted down to −12 eV, or −17 for In 5s and Bi 6s. A shell may have gaps between its marks, so its centre is a mean and needn't be a level. Weight in a distant band can pull a mark far out, and the centre too.", "Densities of states are of both spins, and are converged to about 5%, except beside narrow peaks and in dips. Those at the Fermi level are averaged over about 0.1 eV, so beside a steep edge they take in its tail.", "The rest of the states lies in shells that aren't named, such as most elements' outer s, or in no orbital, as between the atoms. Most metals' empty p shells aren't projected on, so their neighbours' counts and shares take in part of that weight.", "The empty d shell of Ca is projected on for the shares, and not for the counts.", "The d shell of Ca is wide enough to take in part of the neighbours' states, so its weight at the Fermi level can be too high.", "These states are calculated without spin–orbit coupling, which would split Bi 6p and In 5p."], "structure": {"cell": {"a": 4.662, "b": 4.759, "c": 16.047}, "sites": [["Ca", "2a", 0, 0, 0], ["Ca", "4j", 0.5, 0, 0.3469], ["In", "2c", 0.5, 0.5, 0], ["Bi", "4j", 0.5, 0, 0.1421], ["N", "2d", 0.5, 0, 0.5]], "relaxed_in": "r²SCAN+rVV10", "starting_structure": "a calculated one from the Alexandria database"}, "values": {"filled_shells": {"In 5s": {"electrons_per_atom": 1.1, "centre_eV": -5.85, "lower_mark_eV": -10.2, "upper_mark_eV": -3.2}, "In 5p": {"electrons_per_atom": 1.6, "centre_eV": -3.47, "lower_mark_eV": -9.7, "upper_mark_eV": -1.5}, "Bi 6s": {"electrons_per_atom": 1.8, "centre_eV": -10.37, "lower_mark_eV": -10.6, "upper_mark_eV": -8.5}, "Bi 6p": {"electrons_per_atom": 4.5, "centre_eV": -1.61, "lower_mark_eV": -3.4, "upper_mark_eV": -0.6}, "N 2p": {"electrons_per_atom": 4.6, "centre_eV": -2.3, "lower_mark_eV": -4.7, "upper_mark_eV": -1.0}}, "states_at_the_fermi_level_per_eV_per_atom": 0.096, "mean_states_per_eV_per_atom_in_ranges_from_the_fermi_level": {"−1.5 to 0 eV": 0.61, "−0.3 to 0 eV": 0.14, "0 to 0.3 eV": 0.074, "0 to 1.5 eV": 0.12}, "shares_at_the_fermi_level_percent": {"Bi 6p": 57, "In 5s": 13, "Ca 3d": 11, "N 2p": 10, "In 5p": 2, "the rest": 6}, "states_at_the_fermi_level_per_eV_per_atom_of_its_element": {"Ca 3d": 0.025, "In 5s": 0.085, "In 5p": 0.016, "Bi 6s": 0.001, "Bi 6p": 0.19, "N 2p": 0.07}}, "ground_state": {"method": "r²SCAN+rVV10", "program": "our DFT code", "energy_above_hull_meV_per_atom": 39, "magnetic_order": "none"}, "notes_on_the_results": {"notes": ["Within 1.5 eV of the Fermi level the density of states, per eV and atom and averaged over about 0.1 eV, is highest (1.14) at −0.85 eV. It stays above half of that from −2.08 to −0.58 eV, which reaches beyond those 1.5 eV. Within 1.5 eV of the Fermi level it is lowest (0.070) at +0.15 eV."]}, "run_times": {"this_property": ["Our DFT code, r²SCAN+rVV10 single point with density of states, 2 runs (7 atoms, 8×8×8 k-mesh, 15×15×15 k-mesh for the density of states): 27 to 30 s each on 16 vCPUs (AMD EPYC).", "Of these, the runs added for the analysis of the shells (methods run: r²SCAN+rVV10) used 7.2 vCPU-minutes.", "Of these, the runs added for the analysis of the Fermi level (methods run: r²SCAN+rVV10) used 8.0 vCPU-minutes.", "A calculation may also rest on runs that weren't added for it."]}}